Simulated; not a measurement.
{"formula": "RaPtAsO6", "space_group": "P312", "property": "relaxed structure and formation energy", "method": {"name": "r²SCAN", "program": "our DFT code", "known_error": "On oxides and halides in our tests, it missed measured formation enthalpies by 0.07 eV per atom and volumes by 1% on average."}, "notes": ["The values with spin–orbit coupling rest on a further run, with no atom moved and the spins started along c. All the others leave it out. In our tests on six compounds, our DFT code and VASP differed by 0.01 eV per atom on average in the coupling's effect on the formation energy.", "The hull is built from a list of measured and predicted phases of these elements, in the same method. Most of those were relaxed by a learned potential and then loosely by DFT, which in a few left the potential's cell as it was.", "In our tests the cohesive energies of 22 transition metals missed by 0.4 eV per atom on average, and a compound carries its elements' errors in proportion.", "The formation energy is relative to bcc Ra, fcc Pt, black As (not its usual form) and O₂ molecules.", "Our list of phases has no other structure of this formula, so none was compared.", "Nearly all the compounds of Ra from which the hull is built are copies of like elements' compounds, so a missing competing phase is likelier than usual.", "Radium has no stable isotope, so this crystal is radioactive.", "Without a U, r²SCAN can turn an insulating oxide or halide with moments into a metal.", "r²SCAN can give a metal moments that are too large, or that the real one lacks, and can choose the wrong order."], "caution": "Some of these results are doubtful; see the notes after them.", "structure": {"cell": {"a": 5.102, "c": 6.007}, "sites": [["Ra", "1a", 0, 0, 0], ["As", "1d", "1/3", "2/3", 0.5], ["Pt", "1f", "2/3", "1/3", 0.5], ["O", "6l", 0.3714, -0.0194, 0.6765]], "relaxed_in": "r²SCAN", "before_relaxation": {"source": "a guess, made by putting other elements into a known structure and scaling its cell", "space_group": "P312", "cell": {"a": 5.236, "c": 5.491}, "sites": [["Ra", "1a", 0, 0, 0], ["As", "1d", "1/3", "2/3", 0.5], ["Pt", "1f", "2/3", "1/3", 0.5], ["O", "6l", 0.3842, 0.0247, 0.696]]}}, "values": {"formation_energy_eV_per_atom": -1.493, "energy_above_hull_meV_per_atom": 78, "cohesive_energy_eV_per_atom": 4.5, "band_gap_eV": 0.0, "states_at_fermi_level_per_eV_per_atom": 0.13, "unenhanced_sommerfeld_coefficient_mJ_per_K2_per_mol_of_atoms": 0.29, "density_g_per_cm3": 7.26, "volume_Å3_per_atom": 15.05, "magnetic_order": "ferromagnetic", "kind_of_order_is_decided_in_this_method": false, "net_moment_μB_per_formula_unit": 1.0, "formation_energy_with_spin_orbit_eV_per_atom": -1.507, "band_gap_with_spin_orbit_eV": 0.0, "states_at_fermi_level_with_spin_orbit_per_eV_per_atom": 0.12, "dimensions_of_bonding": 3, "is_polar": false, "nearest_neighbours_Å": {"As–O": 1.85, "Pt–O": 1.98, "Ra–O": 2.75}, "neighbours": {"Ra": "6 O at 2.75 Å [RaO₆ octahedron, angles 76 to 107°; 6 more O at 3.71 Å]", "As": "6 O at 1.85 Å [AsO₆ octahedron, angles 83 to 97°]", "Pt": "6 O at 1.98 Å [PtO₆ octahedron, angles 76 to 98°]", "O": "1 As at 1.85 Å, 1 Pt at 1.98 Å (As–O–Pt 101°) and 1 Ra at 2.75 Å"}, "lowest_mixture_of_other_formulas": [{"formula": "Ra2As2O7", "space_group": "P-1", "share_of_atoms": 0.611, "formation_energy_eV_per_atom": -2.226, "structure_is_by_analogy": true}, {"formula": "PtO2", "space_group": "Pnnm", "share_of_atoms": 0.333, "formation_energy_eV_per_atom": -0.625, "structure_is_from": "the Materials Project"}, {"formula": "O2", "space_group": "C2/m", "share_of_atoms": 0.056, "formation_energy_eV_per_atom": -0.028, "structure_is_from": "the Materials Project"}], "energy_above_that_mixture_meV_per_atom": 78}, "notes_on_the_results": {"notes": ["DFT reaches this structure both by itself and after a learned potential has taken the relaxation's first steps. No distortion of lower symmetry was looked for, except any that an order of spins or orbitals brings, so the crystal may be unstable against one.", "The states at the Fermi level are averaged over about 0.1 eV. Its bands overlap so little that this average may be what gives it most of them, so they and the Sommerfeld coefficient are only rough.", "Through its 6 O, Ra shares corners with 6 As and 6 Pt. Through its 6 O, As shares edges with 3 Pt, and corners with 6 Ra. Through its 6 O, Pt shares edges with 3 As, and corners with 6 Ra.", "The magnetic order is undecided, since the lowest states are too close to rank with confidence.", "A distortion to a lower symmetry strains the crystal by up to 1.6% and shifts atoms by up to 0.04 Å, which is averaged out in the structure that is given. Before that averaging, Pt has 6 O (2 at 1.95, 2 at 1.99 and 2 at 2.00 Å).", "It has no gap, as the valence and conduction bands overlap, by at least 0.09 eV.", "With spin–orbit coupling any gap is at most 0.04 eV."]}, "run_times": {"relaxation_and_ground_state": ["The learned potential PET-MAD, first guess at the structure, which DFT may not use (9 atoms): 16 s on 4 vCPUs (AMD EPYC).", "Our DFT code, r²SCAN single point, 15 runs (9 atoms): from 24 s (81 k-points, spin-polarised) to 93 s (240 k-points, spin-polarised, light settings) on 4 vCPUs (Intel Xeon), summing to 15 min.", "Our DFT code, r²SCAN single point, 15 runs (spin-polarised): from 19 s (9 atoms, 294 k-points, light settings) to 2.4 min (36 atoms, 72 k-points, light settings) on 16 vCPUs (Intel Xeon), summing to 10 min.", "Our DFT code, r²SCAN relaxation, 11 runs (spin-polarised): from 24 s (9 atoms, 150 k-points, 2 steps) to 49 min (36 atoms, 72 k-points, 14 steps) on 16 vCPUs (Intel Xeon), summing to 99 min.", "Our DFT code, r²SCAN relaxation (9 atoms, 5×5×5 k-mesh, spin-polarised, 7 steps): 3.2 min on 4 vCPUs (Intel Xeon).", "Our DFT code, r²SCAN single point with band energies, 5 runs (9 atoms, 700 k-points, spin-polarised): from 52 s (bands at 30 k-points) to 2.8 min (bands at 438 k-points) on 16 vCPUs (Intel Xeon), summing to 7.5 min.", "Our DFT code, r²SCAN single point with density of states (9 atoms, 180 k-points, 1,440-point k-mesh for the density of states, spin-polarised): 65 s on 16 vCPUs (Intel Xeon).", "Our DFT code, r²SCAN+SOC single point with density of states (9 atoms, 180 k-points, 1,440-point k-mesh for the density of states): 6.8 min on 16 vCPUs (Intel Xeon).", "Our DFT code, r²SCAN+SOC single point with band energies (9 atoms, 180 k-points, bands at 22 k-points): 2.2 min on 16 vCPUs (Intel Xeon).", "Together these used 35 vCPU-hours."]}}